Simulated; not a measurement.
{"material": "amorphous Sn₀.₆Sr₀.₄O₁.₆ on 4H-SiC", "family": "amorphous insulators on GaN and silicon carbide", "design": {"channel": "4H-SiC", "host": "Sn", "guest": "Sr", "share": 0.4, "nitrogen": 0}, "what": "one cell of amorphous Sn₀.₆Sr₀.₄O₁.₆", "formula": "Sn24Sr16O64", "method": "Quenched from the melt with the learned potential PET-MAD, which also gave the vibrations, and relaxed with its cell in r²SCAN (our DFT code). The gap with vibrations is from one snapshot, so its difference from the gap at rest is noisy. A gap is at Γ. It passes over one filled level for every 20 anions, and up to as many empty ones that are spread over fewer than ten atoms. The optical permittivity is from r²SCAN in VASP.", "check_against_measurements": {"summary": "Barriers for holes were compared with 18 photoemission values from three groups, mostly of simple oxides on GaN. A change of insulator within one group's values was 0.63 eV off, against 1.03 eV for predicting no change, but among the metal oxides alone it was hardly better than predicting no change. Barriers for electrons failed the same check (1.6 eV off, no better than no change), and oxynitrides, the interface's own dipole and the other properties are unchecked.", "properties": {"barrier for holes": {"bar": "missed, with an error in a change of 0.63 eV, where 0.5 was allowed and predicting no change gives 1.03", "least_change_taken_as_resolved": "0.65 eV"}}, "failed": {"barrier for electrons": "an error in a change of 1.63 eV, against a bar of 0.50 and 1.60 for predicting no change"}}, "known_limit": "Against 12 measured cases on GaN and SiC, ten of this method's conduction edges were within about 0.8 eV, as often high as low. MgO's was about 3 eV too low, and that of an oxide of Al and Ti 1.5 eV too high. So a change in the barrier for electrons between insulators was no better than predicting none.", "caveats": ["By our own rule, a cell is partly crystallised if its cations' strongest Bragg peak is over half a perfect crystal's. Glassy ones have 0.15 to 0.4 of it, and some lie between.", "The hybrid's gaps of these glasses can miss those of real films by about 2 eV either way. Silica's is 9.9 eV against a measured 8.9 (Afanas'ev and Stesmans, 2000), and MgO's barriers on GaN are 2.3 eV for holes and 0.1 for electrons, against a measured 1.2 and 2.8 (Supardan and colleagues, 2019)."], "quench_ps": 13.8, "partly_crystallised": false, "density_g_cm3": 5.365, "optical_permittivity_zz": 3.541, "gap_ev": {"r2scan": 2.174, "hse06": 3.21, "dielectric_dependent_pbe0": 4.249, "dielectric_dependent_pbe0_with_vibrations": 4.077}, "cations": {"Sn": {"anions_around": 5.417, "median_bond_angstrom": 2.047}, "Sr": {"anions_around": 6.562, "median_bond_angstrom": 2.575}}, "largest_force_left_ev_angstrom": 0.024, "structure_from_learned_potential": {"lattice_angstrom": [[11.75, 0.0, 0.0], [0.0, 11.75, 0.0], [0.0, 0.0, 11.75]], "sites_fractional": [["Sn", 0.6722, 0.6967, 0.522], ["O", 0.8999, 0.1872, 0.3168], ["O", 0.199, 0.1991, 0.9364], ["Sn", 0.144, 0.7684, 0.551], ["Sr", 0.224, 0.3527, 0.3753], ["O", 0.0655, 0.0336, 0.6959], ["O", 0.3432, 0.576, 0.3486], ["Sr", 0.8919, 0.9294, 0.6138], ["O", 0.2775, 0.4199, 0.0176], ["O", 0.3153, 0.4515, 0.7379], ["O", 0.7944, 0.6111, 0.4302], ["Sr", 0.4742, 0.6766, 0.0357], ["O", 0.6699, 0.7574, 0.0378], ["O", 0.042, 0.5584, 0.8009], ["Sr", 0.6657, 0.9186, 0.2442], ["Sn", 0.0007, 0.5272, 0.1423], ["Sr", 0.1807, 0.6966, 0.2555], ["O", 0.5329, 0.4878, 0.9881], ["Sn", 0.7401, 0.4247, 0.6117], ["Sn", 0.4266, 0.8821, 0.5264], ["O", 0.2674, 0.1058, 0.7521], ["Sn", 0.2984, 0.2772, 0.7898], ["Sn", 0.1092, 0.0827, 0.8528], ["O", 0.8576, 0.0982, 0.5168], ["O", 0.7849, 0.7452, 0.6423], ["O", 0.0234, 0.7719, 0.6811], ["O", 0.5851, 0.2846, 0.102], ["Sr", 0.5943, 0.1425, 0.7504], ["O", 0.4317, 0.2564, 0.6726], ["O", 0.0009, 0.0344, 0.9809], ["O", 0.3089, 0.7734, 0.4584], ["O", 0.6188, 0.189, 0.5301], ["Sn", 0.8226, 0.6932, 0.0195], ["Sn", 0.4991, 0.2145, 0.2383], ["O", 0.4099, 0.3762, 0.2181], ["Sr", 0.9592, 0.4913, 0.428], ["O", 0.1074, 0.4125, 0.5403], ["O", 0.365, 0.7861, 0.1814], ["Sr", 0.3136, 0.9889, 0.1134], ["Sn", 0.3477, 0.91, 0.8154], ["O", 0.6711, 0.1364, 0.2819], ["Sn", 0.488, 0.4739, 0.3371], ["Sn", 0.9088, 0.6512, 0.7221], ["Sr", 0.9113, 0.3806, 0.8809], ["Sr", 0.5303, 0.4398, 0.792], ["O", 0.2843, 0.8799, 0.6557], ["Sn", 0.1944, 0.2885, 0.0794], ["O", 0.394, 0.174, 0.3611], ["O", 0.8835, 0.6683, 0.1973], ["Sr", 0.6534, 0.8193, 0.8057], ["Sn", 0.6875, 0.1432, 0.0926], ["Sn", 0.8746, 0.7464, 0.3504], ["Sn", 0.2126, 0.0418, 0.597], ["O", 0.8035, 0.0053, 0.0755], ["O", 0.8018, 0.6654, 0.8509], ["O", 0.1104, 0.2219, 0.2141], ["O", 0.8877, 0.4263, 0.2385], ["O", 0.0308, 0.7137, 0.4224], ["O", 0.5389, 0.6292, 0.4354], ["O", 0.1035, 0.4978, 0.2758], ["O", 0.8947, 0.8997, 0.2679], ["O", 0.389, 0.0463, 0.5498], ["O", 0.1204, 0.9325, 0.1823], ["O", 0.5036, 0.8689, 0.3727], ["O", 0.8638, 0.5275, 0.0276], ["O", 0.5363, 0.0623, 0.1397], ["O", 0.4393, 0.2779, 0.8876], ["Sr", 0.051, 0.0518, 0.3514], ["O", 0.1198, 0.9268, 0.4997], ["O", 0.6254, 0.5472, 0.624], ["Sr", 0.3929, 0.5821, 0.5746], ["Sr", 0.1409, 0.7244, 0.9025], ["O", 0.104, 0.6396, 0.0757], ["O", 0.5398, 0.5998, 0.221], ["O", 0.5008, 0.9662, 0.8068], ["O", 0.3477, 0.2038, 0.1146], ["O", 0.9448, 0.8066, 0.9934], ["O", 0.2112, 0.9467, 0.9123], ["O", 0.2025, 0.6282, 0.6201], ["O", 0.8881, 0.4981, 0.6499], ["O", 0.693, 0.1398, 0.9239], ["O", 0.3598, 0.7563, 0.8811], ["Sn", 0.4411, 0.7176, 0.3159], ["Sn", 0.4352, 0.359, 0.0402], ["O", 0.4158, 0.3909, 0.4756], ["O", 0.8236, 0.2505, 0.0714], ["O", 0.9493, 0.1803, 0.8277], ["O", 0.6067, 0.3499, 0.3284], ["Sn", 0.8453, 0.0672, 0.9051], ["O", 0.0358, 0.3673, 0.0586], ["Sn", 0.7573, 0.193, 0.4209], ["Sn", 0.9675, 0.9234, 0.1122], ["Sr", 0.6977, 0.4609, 0.1552], ["Sn", 0.1493, 0.4776, 0.6895], ["O", 0.1314, 0.3186, 0.758], ["O", 0.7897, 0.9667, 0.7853], ["O", 0.7097, 0.3395, 0.7505], ["O", 0.5399, 0.7864, 0.6114], ["Sn", 0.9448, 0.2769, 0.185], ["O", 0.741, 0.8282, 0.4227], ["O", 0.1629, 0.1668, 0.4966], ["Sr", 0.9959, 0.2318, 0.611], ["Sn", 0.4539, 0.2217, 0.5111], ["O", 0.8186, 0.3392, 0.4921]]}, "structure_after_r2scan": {"lattice_angstrom": [[11.321, -0.049, -0.033], [-0.049, 11.842, 0.044], [-0.033, 0.044, 12.179]], "sites_fractional": [["Sn", 0.6742, 0.6968, 0.5233], ["O", 0.9131, 0.2104, 0.3366], ["O", 0.1905, 0.2071, 0.929], ["Sn", 0.1416, 0.7688, 0.5466], ["Sr", 0.2186, 0.3468, 0.3698], ["O", 0.0614, 0.0312, 0.6977], ["O", 0.3407, 0.5787, 0.3448], ["Sr", 0.8854, 0.9292, 0.6142], ["O", 0.2796, 0.4162, 0.0164], ["O", 0.3157, 0.456, 0.7365], ["O", 0.7929, 0.6133, 0.4275], ["Sr", 0.4598, 0.6662, 0.0438], ["O", 0.6593, 0.7391, 0.0184], ["O", 0.0466, 0.5615, 0.7984], ["Sr", 0.6679, 0.9375, 0.2706], ["Sn", 0.0009, 0.5261, 0.1431], ["Sr", 0.1768, 0.6976, 0.2575], ["O", 0.5374, 0.4825, 0.9957], ["Sn", 0.7394, 0.4255, 0.6188], ["Sn", 0.4247, 0.8805, 0.528], ["O", 0.264, 0.1139, 0.7506], ["Sn", 0.2948, 0.2836, 0.7855], ["Sn", 0.1097, 0.0809, 0.8497], ["O", 0.8573, 0.0954, 0.5129], ["O", 0.7805, 0.7417, 0.6466], ["O", 0.0246, 0.7735, 0.6746], ["O", 0.5934, 0.2812, 0.1047], ["Sr", 0.5858, 0.1501, 0.7516], ["O", 0.4224, 0.2616, 0.6644], ["O", 0.0011, 0.0259, 0.9749], ["O", 0.3047, 0.7738, 0.4594], ["O", 0.6165, 0.1971, 0.5327], ["Sn", 0.8217, 0.6891, 0.0139], ["Sn", 0.5138, 0.2242, 0.2474], ["O", 0.4145, 0.3748, 0.2155], ["Sr", 0.9558, 0.4876, 0.424], ["O", 0.1112, 0.411, 0.5381], ["O", 0.3668, 0.7892, 0.1882], ["Sr", 0.3204, 0.9908, 0.1167], ["Sn", 0.3494, 0.9011, 0.8137], ["O", 0.6749, 0.1424, 0.2934], ["Sn", 0.4871, 0.4761, 0.3331], ["Sn", 0.9115, 0.652, 0.7205], ["Sr", 0.9271, 0.3766, 0.8822], ["Sr", 0.5334, 0.4557, 0.8029], ["O", 0.2864, 0.8802, 0.6572], ["Sn", 0.1922, 0.2837, 0.074], ["O", 0.3985, 0.1739, 0.3582], ["O", 0.8821, 0.6665, 0.197], ["Sr", 0.6488, 0.8117, 0.8058], ["Sn", 0.6846, 0.1349, 0.0844], ["Sn", 0.8724, 0.7448, 0.3451], ["Sn", 0.2108, 0.0411, 0.6022], ["O", 0.7951, 0.9935, 0.0701], ["O", 0.8106, 0.6665, 0.8499], ["O", 0.1135, 0.2183, 0.2103], ["O", 0.8811, 0.4261, 0.233], ["O", 0.032, 0.7159, 0.4177], ["O", 0.54, 0.6303, 0.4347], ["O", 0.102, 0.4963, 0.2755], ["O", 0.891, 0.8973, 0.2631], ["O", 0.3907, 0.045, 0.5486], ["O", 0.1187, 0.9405, 0.1817], ["O", 0.5032, 0.87, 0.3796], ["O", 0.8652, 0.5267, 0.026], ["O", 0.5387, 0.0628, 0.1494], ["O", 0.4421, 0.2837, 0.8803], ["Sr", 0.0499, 0.0508, 0.3542], ["O", 0.1165, 0.9293, 0.5039], ["O", 0.6208, 0.546, 0.6228], ["Sr", 0.3922, 0.5694, 0.5659], ["Sr", 0.1381, 0.7208, 0.9095], ["O", 0.1134, 0.6347, 0.0792], ["O", 0.5432, 0.6046, 0.2253], ["O", 0.5034, 0.9665, 0.8035], ["O", 0.3495, 0.2034, 0.1049], ["O", 0.9489, 0.8028, 0.0009], ["O", 0.2156, 0.9474, 0.9084], ["O", 0.1997, 0.6271, 0.6112], ["O", 0.8929, 0.5052, 0.6424], ["O", 0.6884, 0.139, 0.9227], ["O", 0.3628, 0.7507, 0.8811], ["Sn", 0.4442, 0.72, 0.3188], ["Sn", 0.439, 0.3484, 0.0376], ["O", 0.4132, 0.3876, 0.4645], ["O", 0.8352, 0.2255, 0.0776], ["O", 0.9472, 0.1762, 0.8276], ["O", 0.6156, 0.3582, 0.3264], ["Sn", 0.8424, 0.0614, 0.9024], ["O", 0.0337, 0.3672, 0.0645], ["Sn", 0.7584, 0.2009, 0.4279], ["Sn", 0.9632, 0.925, 0.1103], ["Sr", 0.6928, 0.4709, 0.151], ["Sn", 0.145, 0.4812, 0.6824], ["O", 0.1216, 0.3274, 0.7555], ["O", 0.7866, 0.9631, 0.7862], ["O", 0.7124, 0.3461, 0.7563], ["O", 0.5397, 0.7854, 0.6091], ["Sn", 0.944, 0.2776, 0.1921], ["O", 0.7494, 0.8299, 0.4315], ["O", 0.1686, 0.1663, 0.5011], ["Sr", 0.9959, 0.2316, 0.6095], ["Sn", 0.4445, 0.2204, 0.5099], ["O", 0.8198, 0.3405, 0.5052]]}, "run_times": ["r²SCAN and HSE06 on the channel's crystal in our DFT code (8 atoms): 8 s on 16 vCPUs (Intel Xeon).", "melt, quench and vibrations of the glass with PET-MAD, 6 runs (104 atoms): 1,438 to 1,972 s each on 4 vCPUs (AMD EPYC).", "r²SCAN relaxation of the glass in our DFT code, 6 runs (104 atoms): 246 to 661 s each on 16 vCPUs (Intel Xeon).", "levels of the glass in our DFT code, once with HSE06 and twice with dielectric-dependent PBE0, 6 runs (104 atoms): 489 to 994 s each on 16 vCPUs (Intel Xeon).", "melt and quench of the insulator on the channel with PET-MAD, 10 runs (279 atoms): 1,018 to 1,504 s each on 16 vCPUs (AMD EPYC).", "r²SCAN relaxation of the stack in our DFT code, 10 runs (375 atoms): 306 to 969 s each on 16 vCPUs (Intel Xeon)."]}